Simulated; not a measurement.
{"formula": "YRu2Zn2B", "space_group": "P4/mmm", "property": "optical response and colour of a metal", "method": {"name": "r²SCAN", "program": "dft", "known_error": "In our tests on 21 metals, its reflectance near 633 nm missed the measured one by 4 percentage points in the median, but by 19 to 28 in copper, TiN and AuAl₂, and in an earlier test by 38 in VN."}, "notes": ["The spectrum is that of independent particles, without local fields or spin–orbit coupling. The free electrons' damping isn't calculated, but taken as 0.1 eV. The transitions between bands are smeared by 0.1 eV, and their lifetimes, which would smooth peaks and dips, are left out.", "A reflectance is a flat surface's at normal incidence, and the colour is that of its mirror reflection in daylight. They and ε are means over polarisations. The film is free-standing and has that mean ε, and the sunlight is AM1.5G. The sphere is far smaller than the wavelength, and a value for a range is a mean over photon energy. The dip is the lowest clear local minimum from 390 to 750 nm, and its place is only rough.", "The lowest plasmon is taken as the first energy at which ε₁ rises through zero with an ε₂ under 2, or under 5 if that zero is sharp. The strongest peak of energy loss can lie far higher."], "structure": {"cell": {"a": 4.176, "c": 5.296}, "sites": [["Y", "1a", 0, 0, 0], ["Ru", "2e", 0, 0.5, 0.5], ["Zn", "2h", 0.5, 0.5, 0.2289], ["B", "1b", 0, 0, 0.5]], "relaxed_in": "r²SCAN", "starting_structure": "a calculated one from the Alexandria database"}, "values": {"unscreened_plasma_energy_of_free_electrons_eV": 3.71, "least_unscreened_plasma_energy_over_polarisations_eV": 3.53, "polarisation_of_plasmon_and_onset": "along c", "lowest_plasmon_eV": 4.92, "interband_onset_eV": null, "width_of_clear_window_above_plasmon_eV": 0.0, "reflectance_percent": {"450 nm": 45, "550 nm": 48, "633 nm": 45, "650 nm": 43}, "permittivity_at_633_nm": {"ε1": 6.0, "ε2": 15}, "dip_in_reflectance": {"wavelength_nm": 690, "reflectance_percent": 41}, "interband_ε2": {"0.5 eV": 55, "0.75 eV": 40, "1 eV": 24, "1.25 eV": 15, "1.5 eV": 11, "2 eV": 16, "3 eV": 12, "5 eV": 5.3}, "colour_CIELAB": {"L*": 74, "a*": -2, "b*": 2, "C*": 3}, "sunlight_absorbed_by_an_opaque_piece_percent": 48, "daylight_through_a_10_nm_film_percent": 28, "width_of_hyperbolic_range_eV": 0.0, "absorption_of_a_small_sphere_in_water_um2_per_um3": {"400 to 700 nm": 16, "700 to 1350 nm": 8.7}, "mean_interband_ε2_from_800_to_2500_nm": 27}, "ground_state": {"method": "r²SCAN", "program": "dft", "energy_above_hull_meV_per_atom": 0, "magnetic_order": "none"}, "notes_on_the_results": {"notes": ["The free electrons' plasma energy is 3.71 eV (3.5 across c and 4.0 along c). The plasmon is given for light polarised along c, where the crystal conducts best. That polarisation's ε₁ first rises through zero at 1.23 eV, but with an ε₂ of 14 that is too damped to count as a plasmon. The lowest zero that is sharp, or has little loss, is the plasmon at 4.92 eV. By axis, the lowest plasmons are: none under 8 eV (a zero at 1.56 eV is too damped) across c and 4.92 eV (a zero at 1.23 eV is too damped) along c.", "Up to 8 eV, the mean ε₂ of the transitions between bands has local peaks of 17 at 2.2 eV and 8.0 at 6.4 eV. For light polarised along c, the ε₂ of the transitions between bands is already over 1 at 0.3 eV, the lowest energy that is looked at, so no onset is given. It is over 1 at the plasmon, so no clear window, in which it would stay under 1, opens there.", "At 633 nm, by axis, ε is 8.3 + 13i across c and 1.5 + 20i along c. Depending on the polarisation, it reflects 41% across c and 52% along c, a contrast of 11 points.", "Between 0.5 and 5 eV, a small sphere of it in water absorbs with its most prominent peak at 4.76 eV, where its cross-section for each volume is 72 μm² per μm³ and ε is −1.6 + 4.2i for the polarisation that absorbs most. The sphere's plasmon needs ε₁ near −3.5 and a small ε₂.", "From 3.77 eV to 4.64 eV, ε₁ is negative for one polarisation and positive for another, and that is the widest of several such stretches. But to count as hyperbolic it has to be larger in size than ε₂ in both, and no such range is 0.05 eV wide. Within that stretch it comes nearest at 4.32 eV, where ε is 2.4 + 7.9i across c and −2.0 + 5.9i along c."]}, "run_times": {"this_property": ["r²SCAN single point with independent-particle optics (6 atoms, 640 k-points, 320-point k-mesh for the optics, 80 bands, k·p interpolation between the k-points): 37 s on 4 vCPUs (AMD EPYC)."]}}